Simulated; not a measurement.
{"material": "amorphous Si₆₅Zn₃₅ oxide", "family": "silicate glasses and oxynitrides", "design": {"base": "Si", "second": "Zn", "second_percent": 35, "third": null, "third_percent": 0, "fourth": null, "fourth_percent": 0, "nitrogen": 0}, "nominal_atomic_percent": {"O": 62.26, "Si": 24.53, "Zn": 13.21}, "method": "One cell of this glass, which learned potentials quenched from the melt and DFT then relaxed. One cell's values scatter about the glass's. Springs kept the hot anions from pairing. So fast a quench leaves more disorder than a real glass has, and the composition may really crystallise or unmix. VASP then calculated the cells in r²SCAN+rVV10 at one k-point, without spin. A cell counts as relaxed if no force is over 0.15 eV/Å. A learned potential proposes how the ions follow a strain or a field, and directions in which it slides are pinned. That can leave one cell's modulus a fifth too high. The moduli are Voigt's averages, an upper bound. Neighbours are counted within 1.32 times the cation's usual distance to its three nearest anions, and their means are over the cations. The mean bond length averages each kind of bond's median. The formation energy is from the elements' crystals and molecules, whose runs had their own cutoff and k-meshes, with no correction. The electrons' responses are plain r²SCAN's. The spectrum is of independent electrons on a finer mesh, with the empty bands raised by HSE06's shift. Tauc's line is fitted where α is 30,000 to 200,000 per cm, and no gap is given where it ends well below the cells' lowest transitions. The index is at 633 nm, from ε∞ in a finite field, with that spectrum's dispersion.", "check_against_measurements": {"summary": "Against measurements on dense films and bulk glasses of oxides and oxynitrides, this method's mean error, and its root-mean-square error in a change, were: density 1% low and 5% (45 cases); Young's modulus 18% low and 21% (29 cases); index 1% high and 3% (34 cases); dielectric constant κ 3% low and 37% (76 cases); Tauc gap 13% low and 23% (31 cases, and 1 with no value). Over amorphous materials of all sorts, they were 1% high and 2% for 50 bond lengths, and 1% high and 13% for 53 coordination numbers. No formation energy or thermal conductivity was compared.", "properties": {"density": {"bar": "met", "least_change_taken_as_resolved": "12%"}, "Young's modulus": {"bar": "missed, with an error in a change of 21% (23% among films), against a bar of 11% and 64% for predicting no change", "least_change_taken_as_resolved": "26%"}, "refractive index": {"bar": "missed, with an error in a change of 4.1% among films, against a bar of 3.5% and 19% for predicting no change", "least_change_taken_as_resolved": "7%"}, "dielectric constant κ": {"bar": "missed, with an error in a change of 37% (45% among films), against a bar of 15% and 90% for predicting no change", "least_change_taken_as_resolved": "57%"}, "Tauc gap": {"bar": "missed, with an error in a change of 23%, against a bar of 9% and 39% for predicting no change", "least_change_taken_as_resolved": "26%"}, "mean bond length": {"bar": "missed, with an error in a change of 2.7% among films, against a bar of 2% and 22% for predicting no change", "least_change_taken_as_resolved": "4%"}, "mean coordination number": {"bar": "missed, with an error in a change of 13% (15% among films), against a bar of 10% and 69% for predicting no change", "least_change_taken_as_resolved": "17%"}}}, "atoms_in_the_cell": {"O": 61, "Si": 24, "Zn": 13}, "density_g_per_cm3": 3.097, "youngs_modulus_gpa": 71.114, "mean_coordination": 4.0, "mean_bond_length_angstrom": 1.746, "formation_energy_ev_per_atom": -2.576, "bulk_modulus_gpa": 45.668, "shear_modulus_gpa": 28.664, "failures": [], "structure_from_the_learned_potential": {"cubic_cell_side_angstrom": 11.109, "positions_angstrom": {"O": [[5.852, 8.843, 5.562], [4.346, 1.541, 1.314], [2.617, 5.221, 5.448], [6.78, 2.54, 1.191], [10.605, 10.368, 5.029], [0.212, 1.084, 7.034], [8.923, 2.184, 9.585], [3.061, 10.514, 6.702], [1.523, 7.38, 0.302], [1.783, 2.693, 0.615], [4.43, 4.602, 7.261], [9.94, 3.358, 7.101], [1.339, 9.843, 11.051], [4.055, 7.796, 4.168], [10.645, 6.004, 7.313], [5.73, 6.235, 5.769], [5.166, 4.618, 1.113], [7.572, 4.678, 2.307], [5.563, 1.057, 4.782], [8.787, 6.092, 5.336], [0.454, 5.034, 0.195], [9.216, 6.736, 1.933], [4.953, 3.18, 9.83], [6.748, 8.102, 8.025], [0.607, 0.616, 3.008], [5.334, 6.498, 10.362], [10.323, 2.893, 0.942], [1.452, 6.124, 9.086], [4.183, 7.052, 1.63], [0.65, 9.311, 8.335], [8.758, 0.499, 0.396], [10.706, 0.174, 9.8], [6.536, 7.212, 3.456], [2.436, 8.849, 2.26], [10.177, 1.854, 4.786], [8.645, 1.094, 6.664], [6.506, 10.622, 7.082], [6.673, 1.888, 8.185], [3.064, 5.3, 11.046], [8.473, 9.144, 6.214], [8.423, 9.242, 1.393], [9.044, 0.174, 3.019], [10.771, 7.898, 5.745], [3.993, 9.398, 9.013], [6.288, 3.577, 5.678], [2.072, 6.409, 3.16], [1.748, 3.794, 3.364], [10.957, 8.772, 1.821], [4.314, 0.965, 8.41], [5.975, 0.811, 10.474], [8.263, 10.89, 8.924], [3.775, 2.834, 5.44], [0.153, 5.482, 4.699], [8.007, 4.591, 10.365], [6.628, 0.021, 1.807], [0.443, 3.175, 9.529], [9.188, 8.55, 3.75], [5.4, 3.313, 3.337], [6.96, 4.87, 7.859], [2.01, 3.472, 7.341], [2.061, 0.19, 9.025]], "Si": [[5.922, 4.858, 6.616], [8.215, 10.814, 1.702], [1.602, 5.969, 10.674], [3.177, 4.021, 6.383], [5.578, 7.437, 4.674], [4.448, 5.958, 0.508], [0.855, 10.324, 9.607], [5.446, 1.755, 9.256], [1.64, 5.153, 4.125], [6.24, 3.834, 2.091], [5.268, 2.617, 4.812], [9.177, 0.653, 9.948], [9.465, 8.287, 2.18], [0.429, 3.393, 0.032], [10.039, 1.91, 6.409], [9.704, 8.982, 5.19], [5.829, 1.154, 0.963], [1.287, 8.739, 1.121], [3.189, 7.515, 2.838], [10.399, 0.529, 3.865], [3.464, 10.699, 8.302], [6.955, 9.045, 6.785], [10.303, 6.255, 5.733], [7.551, 0.6, 7.706]], "Zn": [[8.028, 6.05, 3.632], [0.447, 4.479, 8.03], [1.029, 10.524, 6.54], [3.634, 2.999, 0.29], [1.364, 1.956, 8.362], [6.166, 4.801, 9.643], [4.774, 10.766, 5.67], [8.511, 3.753, 8.38], [8.558, 2.933, 0.286], [5.28, 8.046, 9.174], [0.489, 7.456, 8.115], [1.264, 2.263, 2.482], [8.55, 5.584, 0.699]]}}, "structure_relaxed_by_dft": {"cubic_cell_side_angstrom": 11.026, "positions_angstrom": {"O": [[5.85, 8.772, 5.472], [4.142, 1.564, 1.345], [2.619, 5.167, 5.442], [6.621, 2.473, 1.209], [10.537, 10.3, 4.937], [0.173, 1.065, 6.974], [8.926, 2.063, 9.452], [3.044, 10.462, 6.591], [1.635, 7.381, 0.273], [1.636, 2.669, 0.614], [4.434, 4.542, 7.248], [9.87, 3.37, 7.014], [1.497, 9.838, 10.988], [3.992, 7.732, 4.195], [10.553, 5.997, 7.3], [5.684, 6.172, 5.732], [5.303, 4.719, 1.153], [7.674, 4.454, 2.412], [5.558, 1.035, 4.667], [8.705, 6.104, 5.304], [0.478, 5.094, 0.205], [9.177, 6.617, 1.901], [4.897, 3.226, 9.805], [6.713, 8.042, 7.956], [0.517, 0.587, 2.847], [5.271, 6.516, 10.271], [10.018, 3.219, 0.913], [1.579, 6.063, 9.003], [4.123, 7.081, 1.636], [0.738, 9.226, 8.27], [8.603, 0.482, 0.396], [10.606, 0.023, 9.802], [6.448, 7.09, 3.38], [2.335, 8.81, 2.352], [10.091, 1.855, 4.703], [8.548, 1.099, 6.59], [6.427, 10.559, 7.005], [6.625, 1.903, 8.18], [3.096, 5.217, 0.038], [8.439, 9.1, 6.146], [8.261, 9.125, 1.365], [8.871, 0.165, 2.999], [10.742, 7.84, 5.663], [3.981, 9.416, 8.929], [6.278, 3.521, 5.661], [2.032, 6.331, 3.145], [1.78, 3.719, 3.365], [10.812, 8.721, 1.617], [4.246, 1.071, 8.266], [5.777, 0.804, 10.413], [8.153, 10.73, 8.836], [3.762, 2.769, 5.439], [0.146, 5.373, 4.712], [8.026, 4.503, 10.29], [6.44, 10.994, 1.791], [0.351, 3.217, 9.468], [9.149, 8.479, 3.665], [5.309, 3.353, 3.333], [6.964, 4.868, 7.818], [2.008, 3.425, 7.331], [2.039, 0.248, 8.932]], "Si": [[5.921, 4.813, 6.592], [8.033, 10.689, 1.696], [1.686, 5.954, 10.597], [3.184, 3.964, 6.38], [5.532, 7.354, 4.628], [4.48, 5.974, 0.552], [0.919, 10.229, 9.548], [5.352, 1.805, 9.192], [1.638, 5.081, 4.128], [6.248, 3.814, 2.131], [5.247, 2.591, 4.779], [9.093, 0.535, 9.862], [9.365, 8.177, 2.089], [0.334, 3.457, 0.044], [9.939, 1.914, 6.33], [9.652, 8.905, 5.109], [5.621, 1.127, 0.99], [1.301, 8.717, 1.107], [3.128, 7.472, 2.863], [10.268, 0.527, 3.779], [3.44, 10.695, 8.185], [6.923, 8.987, 6.718], [10.224, 6.214, 5.709], [7.469, 0.615, 7.653]], "Zn": [[7.991, 5.988, 3.573], [0.469, 4.469, 7.931], [1.035, 10.457, 6.426], [3.504, 3.045, 0.252], [1.258, 1.961, 8.332], [6.214, 4.865, 9.624], [4.776, 10.659, 5.569], [8.535, 3.786, 8.396], [8.288, 2.719, 0.17], [5.255, 8.066, 9.115], [0.574, 7.391, 8.061], [1.408, 2.161, 2.504], [8.994, 5.07, 0.879]]}}, "run_times": ["melt and quench on the learned potential PET-MAD-S 1.6 (with VASP's single points, to correct its pressure), 6 runs (98 to 101 atoms): 3,765 to 8,318 s each on 4 vCPUs (AMD EPYC, Intel Xeon).", "r²SCAN+rVV10 relaxation in VASP, 6 runs (98 to 101 atoms): 689 to 4,106 s each on 16 vCPUs (AMD EPYC, Intel Xeon).", "r²SCAN response to a field in VASP, 4 runs (98 to 101 atoms): 1,002 to 2,077 s each on 16 vCPUs (AMD EPYC, Intel Xeon).", "r²SCAN+rVV10 force constants in VASP, 4 runs (98 to 101 atoms): 1,300 to 1,923 s each on 16 vCPUs (AMD EPYC).", "r²SCAN+rVV10 elastic constants in VASP, 6 runs (98 to 101 atoms): 1,594 to 3,095 s each on 16 vCPUs (AMD EPYC, Intel Xeon).", "HSE06 levels in VASP, 4 runs (98 to 101 atoms): 125 to 231 s each on 16 vCPUs (AMD EPYC, Intel Xeon).", "r²SCAN optical spectrum in VASP, 4 runs (98 to 101 atoms): 393 to 773 s each on 16 vCPUs (AMD EPYC, Intel Xeon).", "r²SCAN response to a field in VASP (again, by damped steps, as the Born charges had missed their sum rule), 2 runs (98 atoms): 1,152 to 1,429 s each on 16 vCPUs (Intel Xeon)."]}